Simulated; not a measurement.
{"formula": "LaRuGa2", "space_group": "P2_1/m", "property": "optical response and colour of a metal", "method": {"name": "r²SCAN", "program": "dft", "known_error": "In our tests on 21 metals, its reflectance near 633 nm missed the measured one by 4 percentage points in the median, but by 19 to 28 in copper, TiN and AuAl₂, and in an earlier test by 38 in VN."}, "notes": ["The spectrum is that of independent particles, without local fields or spin–orbit coupling. The free electrons' damping isn't calculated, but taken as 0.1 eV. The transitions between bands are smeared by 0.1 eV, and their lifetimes, which would smooth peaks and dips, are left out.", "A reflectance is a flat surface's at normal incidence, and the colour is that of its mirror reflection in daylight. They and ε are means over polarisations. The film is free-standing and has that mean ε, and the sunlight is AM1.5G. The sphere is far smaller than the wavelength, and a value for a range is a mean over photon energy.", "r²SCAN misplaces the f levels of La, so the transitions from or to them are unreliable.", "The lowest plasmon is taken as the first energy at which ε₁ rises through zero with an ε₂ under 2, or under 5 if that zero is sharp. The strongest peak of energy loss can lie far higher. Over 8 eV ε₁ often grazes zero, so the plasmon can be many eV wide, and another zero could have counted. Its energy hasn't been tested against measurement."], "caution": "The crystal's structure or ground state is in some doubt; see the notes after the results.", "structure": {"cell": {"a": 4.449, "b": 6.867, "c": 5.319, "beta": 106.51}, "sites": [["La", "2e", 0.0368, 0.25, 0.1374], ["Ru", "2e", 0.8562, 0.25, 0.5932], ["Ga", "4f", 0.3963, 0.0587, 0.7021]], "relaxed_in": "r²SCAN", "starting_structure": "a calculated one from the Open Quantum Materials Database"}, "values": {"unscreened_plasma_energy_of_free_electrons_eV": 2.95, "least_unscreened_plasma_energy_over_polarisations_eV": 2.77, "polarisation_of_plasmon_and_onset": "none, as they are those of the mean ε", "lowest_plasmon_eV": 14.08, "interband_onset_eV": null, "reflectance_percent": {"450 nm": 50, "550 nm": 54, "633 nm": 54, "650 nm": 53}, "permittivity_at_633_nm": {"ε1": 5.7, "ε2": 26}, "interband_ε2": {"0.5 eV": 27, "0.75 eV": 40, "1 eV": 36, "1.25 eV": 29, "1.5 eV": 27, "2 eV": 26, "3 eV": 15, "5 eV": 9.9}, "colour_CIELAB": {"L*": 78, "a*": -1, "b*": 3, "C*": 4}, "sunlight_absorbed_by_an_opaque_piece_percent": 45, "daylight_through_a_10_nm_film_percent": 19, "width_of_hyperbolic_range_eV": 0.0, "absorption_of_a_small_sphere_in_water_um2_per_um3": {"400 to 700 nm": 13, "700 to 1350 nm": 4.5}, "mean_interband_ε2_from_800_to_2500_nm": 33}, "ground_state": {"method": "r²SCAN", "program": "dft", "energy_above_hull_meV_per_atom": 27, "magnetic_order": "none"}, "notes_on_the_results": {"notes": ["The free electrons' plasma energy is 2.95 eV (3.1 at 27° from c, 3.0 along b and 2.8 at 11° from a). The mean ε₁ first rises through zero at 0.41 eV, but with an ε₂ of 35 that is too damped to count as a plasmon. The lowest zero that is sharp, or has little loss, is the plasmon at 14.08 eV.", "Up to 8 eV, the mean ε₂ of the transitions between bands has a local peak of 41 at 0.8 eV. It is already over 1 at 0.3 eV, the lowest energy that is looked at, so no onset is given. A clear window, in which it stays under 1 just above the plasmon, is looked for only where the plasmon lies under 5 eV.", "At 633 nm, by axis, ε is 0.05 + 29i at 14° from a, 5.9 + 20i along b and 11 + 29i at 31° from c. Depending on the polarisation, the reflectance runs from 49 to 61%, a contrast of 12 points.", "The absorption of a small sphere of it in water has no strong, clear peak between 0.5 and 5 eV, but rises to 53 μm² per μm³ by 5 eV. The sphere's plasmon needs ε₁ near −3.5 and a small ε₂.", "From 1.97 eV to 4.46 eV, ε₁ is negative for one polarisation and positive for another, and that is the widest of several such stretches. But to count as hyperbolic it has to be larger in size than ε₂ in both, and no such range is 0.05 eV wide. Within that stretch it comes nearest at 2.94 eV, where ε is −6.1 + 20i along c and 4.0 + 13i along b.", "The remaining notes are on the crystal's structure and ground state.", "The crystal lies 27 meV per atom above another structure of this formula, one from OQMD in space group Pnma."]}, "run_times": {"this_property": ["r²SCAN single point with independent-particle optics (8 atoms, 400 k-points, 100-point k-mesh for the optics, 135 bands, k·p interpolation between the k-points): 2.0 min on 4 vCPUs (AMD EPYC)."]}}